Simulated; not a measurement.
{"formula": "Zr4TaN4", "space_group": "I4/m", "property": "vacancy", "of": {"defect": "N vacancy", "charge": 0}, "method": {"name": "r²SCAN supercell, relaxed in a fixed cell", "program": "dft", "known_error": "In 25 pure metals the vacancy's energy was 0.3 eV from the measured one on average and up to 1.1 eV off; no alloy or metallic compound was checked, and of magnetic compounds only two oxides, whose O vacancies were 0.3 and 0.9 eV too high."}, "notes": ["It is in a supercell of 72 atoms that repeats every 10.0 Å.", "In the compound the chemical potential of N is at most its element's, and wherever it is lower, the vacancy costs less by as much.", "The values leave out spin–orbit coupling."], "values": {"formation_energy_with_its_atom_put_in_its_element_eV": 3.8, "the_same_with_no_atom_moved_eV": 4.0, "element_as": "N₂ molecules", "change_of_net_moment_muB": 0.0}, "structure": {"cell": {"a": 7.086, "c": 4.638}, "sites": [["Zr", "8h", 0.1985, 0.4003, 0], ["Ta", "2a", 0, 0, 0], ["N", "8h", 0.0976, 0.7045, 0]], "relaxed_in": "r²SCAN", "starting_structure": "a calculated one from the Alexandria database"}, "ground_state": {"method": "r²SCAN", "program": "dft", "energy_above_hull_meV_per_atom": 73, "magnetic_order": "none"}, "notes_on_the_results": {"notes": ["Relaxing moves the nearest atoms: 1 Ta by 0.13 Å outwards; 5 Zr by between 0.04 Å inwards and 0.07 Å outwards.", "A learned potential (PET-OMat) gave DFT its first guess, and found no other low minimum by pushing the atoms around this vacancy."]}, "run_times": {"this_property": ["The learned potential PET-OMat, relaxations of a supercell with a vacancy (71 atoms, 1 defect position): 41 s on 16 vCPUs (AMD EPYC).", "r²SCAN relaxation in a fixed cell, 2 runs (16 k-points): 26 s (72 atoms, 4 steps) and 31 s (71 atoms, 5 steps) on 16 vCPUs (AMD EPYC).", "r²SCAN single point, 5 runs: from 24 s (9 atoms, 1,152 k-points) to 2.0 min (71 atoms, 144 k-points) on 16 vCPUs (AMD EPYC), summing to 4.3 min.", "r²SCAN single point (9 atoms, 128 k-points): 28 s on 4 vCPUs (Intel Xeon).", "Together these used 97 vCPU-minutes.", "Its runs, timed or not, include those on the perfect crystal, but not any shared ones behind its element's energy."]}}